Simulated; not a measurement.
{"formula": "AsP", "space_group": "C2/m", "property": "point defect", "of": {"defect": "P vacancy"}, "method": {"name": "r²SCAN+rVV10 supercell at one k-point, searched from several starting structures in PBEsol, corrected for its size, and set against HSE06's band edges", "program": "VASP 6.6.1, with our DFT code for the band edges and the permittivity, and pydefect 0.10.1 for the correction", "known_error": "Seven anion vacancies' levels were 0.6 eV from measured ones on average; formation energies were 0.5 eV off for Schottky and Frenkel pairs, nearly all in halides, and a like calculation of neutral oxygen vacancies was 0.8 eV off; those tests had no host whose gap r²SCAN closes."}, "caution": "Some of these results are doubtful; see the notes after them.", "structure": {"cell": {"a": 10.958, "b": 3.417, "c": 5.94, "beta": 122.3}, "sites": [["As", "4i", 0.1722, 0, 0.338], ["P", "4i", 0.3127, 0, 0.143]], "relaxed_in": "r²SCAN+rVV10", "starting_structure": "a calculated one from the Alexandria database"}, "values": {"host_band_gap_eV": 0.27, "stable_charges": null, "transition_levels": [{"charges": "+3/+2", "above_valence_band_eV": null, "below_conduction_band_eV": null}], "formation_energy_with_fermi_level_at_valence_band_top_eV": {"+3": null, "+2": null}, "formation_energy_with_fermi_level_in_mid_gap_eV": null, "growth_for_these_energies": {"favours_the_defect": "most", "chemical_potentials_from_elements_at_0_K_eV": {"P": 0.0}, "in_equilibrium_with": ["the phases into which the crystal would decompose, in its place", "elemental P"]}}, "ground_state": {"method": "r²SCAN+rVV10", "program": "our DFT code", "energy_above_hull_meV_per_atom": 56, "magnetic_order": "none"}, "notes_on_the_results": {"notes": ["Charges from +3 to +1 were calculated, in a supercell of 48 atoms whose images lie 11.0 Å apart. There, at one mean-value k-point, away from Γ, VASP relaxed twelve defect structures with PBEsol, and then, with r²SCAN+rVV10, the best at each charge that the defect held. A relaxation stops, often at its first step in the second functional, once it is predicted to gain under 4 meV more in the first or 8 meV in the second, and that gain is counted. One that runs out of steps may have up to 50 meV left. The size correction (after Kumagai and Oba) uses a static permittivity of 5.8 to 10.9 by axis, from our DFT code's perturbation theory with r²SCAN. That functional gives this crystal next to no gap, so the permittivity is a rough one, from a coarse k-mesh that avoids the points of high symmetry, and with the response to a field in HSE06.", "Aligned by the mean electrostatic potential, HSE06's valence-band top lies 0.17 eV below r²SCAN+rVV10's, and its conduction-band bottom 0.20 eV above r²SCAN+rVV10's, whose bands overlap by 0.10 eV with the supercell's settings. Since its bands meet or nearly do, r²SCAN+rVV10's edges needn't be the same states as HSE06's, so whatever rests on them is rough. Unless it is said below, a deep level stays put while those edges move, so its depth changes by that edge's shift.", "The level (+3/+2) isn't settled: at a charge of +2, no state was found that holds its electron, but with a calculated band mass of 0.25 free-electron masses that would be bound too tightly for a hydrogen-like model. It isn't known whether the defect can turn negative. At a charge of +3 the hole has a wide orbital made of the band's own states, so that hole's energy is counted from the valence-band top, and moves with it from r²SCAN to HSE06. It isn't clear whether one of its orbitals shifts with a band edge from r²SCAN to HSE06, which leaves its formation energy unsettled.", "At a charge of +3, one As atom nearby moves 2.7 Å, into the empty site, and then has 2 P at 2.34 Å, and 5 atoms have between them formed 2 As–P bonds of 2.34 Å and 1 As–As bond of 2.82 Å.", "These energies put the crystal 56 meV per atom above its competing phases of other formulas, so it is taken as level with them, which narrows the chemical potentials' range or fixes them.", "These further numbers aren't settled. States at a charge of +2 and +1 aren't counted, since some of the charge is in a band. If they are counted, then by r²SCAN+rVV10's own states, at +3, +2 and +1, (+3/+2) lies 1.31 eV inside the valence band, (+2/+1) lies 1.01 eV inside the valence band and the charge is +1 throughout the gap. A carrier in a wide orbital is counted from its band edge there, and moves with it from r²SCAN to HSE06. The energy of so spread a hole depends on the cell. At its one k-point, the perfect crystal's highest filled level lies 0.15 eV below the valence-band top. The formation energy in mid-gap is then 1.52 eV, under the conditions of growth that favour the defect most.", "A separate search, for the crystal's doping limits, found this defect lower, with a formation energy at the valence-band top of 1.86 eV at a charge of −1 and 3.83 eV at −3. So which charges are stable isn't settled, nor is any level or energy that this undercuts. Whether a charge more negative than +2 is stable isn't known, since that turns on an energy that this method can't give.", "These numbers aren't settled, and are only for information. The charges that came out stable are +3, +2, +1 and 0. With the Fermi level at the valence-band top, the formation energy came out at 3.71 eV at a charge of +3, 3.73 eV or less at +2, 3.82 eV or less at +1 and 4.04 eV or less at 0. A bound isn't a run's energy, but that of the next charge with a weakly bound carrier added. In mid-gap the formation energy came out at 3.96 eV or less.", "No growth is in equilibrium with so unstable a crystal. Its own atoms' chemical potentials are on average 0.06 eV higher than those that are used, and one element's may be many times that, which would shift the formation energies, but not the levels.", "With so narrow a gap in r²SCAN the bands are far from parabolic, so the band mass is rough, and so is a shallow level's depth. Only the nearest neighbours are listed, so longer bonds may be left out.", "The remaining notes are on the crystal's structure and ground state.", "Another structure of this formula, one from the Materials Project in space group C2/m too but with its atoms arranged differently, lies 31 meV per atom below the crystal.", "The ground state's bands, in r²SCAN+rVV10, touch or overlap only slightly, and that functional can close a real gap."]}, "run_times": {"this_property": ["Our DFT code, r²SCAN single point, 2 runs (4 atoms): 4 s (108 k-points) and 8 s (384 k-points) on 4 vCPUs (AMD EPYC).", "Our DFT code, r²SCAN single point (4 atoms, 2,304 k-points): 10 s on 16 vCPUs (AMD EPYC).", "Our DFT code, r²SCAN single point with band energies, 2 runs (4 atoms, 560 k-points): 8 s (bands at 614 k-points) and 15 s (bands at 2,242 k-points) on 16 vCPUs (AMD EPYC).", "Our DFT code, r²SCAN single point with band energies, 3 runs (4 atoms): from 7 s (225 k-points, bands at 4 k-points) to 11 s (560 k-points, bands at 30 k-points) on 4 vCPUs, summing to 27 s.", "Our DFT code, HSE06 single point with band energies, 4 runs (4 atoms, 189 k-points): from 63 s (bands at 5 k-points) to 99 s (bands at 11 k-points) on 16 vCPUs (Intel Xeon), summing to 5.5 min.", "Our DFT code, r²SCAN DFPT permittivity and Born charges with their ground state (4 atoms, 108 k-points): 3.5 min on 4 vCPUs (Intel Xeon).", "Our DFT code, HSE06 DFPT permittivity and Born charges with their ground state (4 atoms, 108 k-points): 27 min on 16 vCPUs (Intel Xeon).", "Our DFT code, r²SCAN DFPT Γ-point phonons with their ground state (4 atoms, 108 k-points): 15 s on 16 vCPUs (Intel Xeon).", "pydefect, finite-size charge corrections, 15 runs: 2 to 4 s each on 4 vCPUs (AMD EPYC), summing to 42 s.", "Its runs, timed or not, include those on the perfect crystal, and any on an element, but not those behind its hull of competing phases."]}}